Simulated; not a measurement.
{"material": "amorphous Zr₅₉Y₃₁Ta₁₀ oxide", "nominal_atomic_percent": {"O": 65.46, "Ta": 3.45, "Y": 10.71, "Zr": 20.38}, "how_its_cells_were_made": "The learned potential PET-MAD-S 1.6 cooled 6 melts of about 99 atoms (starting temperature 3900 to 4400 K) at 90 to 290 K/ps, with its pressure corrected to DFT's, to 45% of their starting temperature, and then to 300 K in a few ps. VASP, in r²SCAN+rVV10 without spin, then relaxed each glass's atoms and volume at 0 K. Springs kept the hot anions from pairing. So fast a quench leaves more disorder than a real glass has, and the composition may really crystallise or unmix.", "cell": "Number 1 of 6. One cell's values scatter about the glass's.", "atoms_in_the_cell": {"O": 66, "Ta": 3, "Y": 11, "Zr": 21}, "structure": {"method": "A learned potential's quench, last relaxed in r²SCAN+rVV10 by our DFT code.", "cubic_cell_side_angstrom": 10.954, "positions_angstrom": {"O": [[0.93, 3.86, 7.56], [4.94, 5.29, 0.32], [6.53, 9.82, 8.24], [5.06, 8.47, 0.89], [10.67, 1.89, 0.62], [7.5, 7.01, 1.44], [9.87, 3.6, 2.51], [2.95, 0.29, 4.18], [7.92, 6.02, 8.25], [5.57, 1.94, 3.23], [5.21, 6.34, 3.2], [7.73, 4.01, 5.64], [7.27, 9.7, 1.38], [3.52, 3.95, 8.04], [8.97, 8.72, 3.32], [5.73, 5.75, 6.6], [2.84, 4.54, 2.58], [2.25, 8.21, 9.52], [2.1, 0.0, 0.97], [1.86, 9.44, 6.51], [10.55, 6.09, 5.96], [10.82, 2.91, 5.27], [10.82, 8.96, 10.95], [10.56, 9.25, 8.12], [6.33, 0.51, 5.84], [2.65, 2.9, 5.8], [8.18, 1.07, 3.94], [10.18, 6.94, 1.63], [4.44, 8.72, 6.99], [0.19, 10.88, 4.52], [1.02, 2.06, 2.93], [6.21, 10.02, 3.67], [0.16, 6.23, 9.19], [0.62, 5.37, 3.62], [5.61, 2.89, 6.74], [0.92, 1.01, 6.89], [2.26, 7.33, 1.27], [4.04, 2.81, 0.62], [3.89, 8.7, 3.48], [9.25, 0.12, 6.7], [9.92, 0.65, 9.33], [5.23, 4.08, 4.55], [2.68, 5.66, 5.5], [8.2, 4.46, 0.18], [10.12, 3.47, 9.26], [7.07, 4.39, 2.87], [4.38, 10.24, 9.65], [8.22, 8.7, 10.11], [6.59, 7.81, 5.1], [7.31, 0.44, 9.86], [2.03, 2.89, 9.86], [8.61, 6.09, 3.93], [10.18, 10.6, 1.71], [8.13, 1.64, 1.46], [5.27, 0.28, 0.83], [1.14, 8.05, 3.7], [4.32, 1.99, 9.24], [0.52, 4.9, 0.43], [2.0, 0.32, 9.29], [2.69, 5.36, 9.96], [5.65, 7.58, 9.34], [3.73, 0.48, 7.14], [8.14, 8.54, 7.12], [5.87, 4.27, 9.24], [7.91, 2.48, 8.11], [10.13, 8.61, 5.61]], "Ta": [[0.78, 4.37, 9.47], [0.11, 10.07, 6.39], [4.07, 3.96, 9.99]], "Y": [[9.79, 7.18, 7.64], [4.94, 4.02, 2.29], [5.89, 1.01, 8.01], [3.82, 7.18, 10.64], [2.84, 6.64, 3.44], [1.99, 9.82, 2.86], [6.97, 6.07, 10.38], [8.64, 2.3, 10.41], [4.49, 10.14, 5.22], [10.02, 2.22, 7.31], [8.04, 9.83, 5.07]], "Zr": [[0.32, 0.13, 10.82], [8.62, 10.1, 8.61], [8.66, 5.16, 2.01], [6.72, 5.71, 4.57], [2.96, 9.58, 8.26], [1.5, 1.51, 4.82], [7.08, 4.25, 7.59], [9.84, 1.49, 2.62], [4.11, 4.41, 6.19], [0.86, 4.65, 5.6], [6.67, 0.56, 2.27], [0.71, 7.15, 0.06], [3.6, 0.85, 10.85], [6.6, 2.36, 4.92], [9.08, 8.73, 1.27], [6.21, 9.64, 10.44], [2.58, 2.0, 7.9], [5.9, 8.23, 2.65], [6.23, 7.83, 7.35], [0.97, 3.95, 2.15], [10.31, 7.25, 4.05]]}}, "density": {"method": "The volume that VASP's r²SCAN+rVV10 gave after the learned potential's quench.", "known_error": "It was 4% from the measured density (root mean square) in 45 oxide glasses and dense films.", "g_per_cm3": 5.67}, "thermal_conductivity": {"method": "Calculated by the harmonic theory of Allen and Feldman, in r²SCAN+rVV10 without spin, by our plane-wave PAW DFT code. That relaxed the cell's atoms again at its volume, to 0.003 eV/Å, and found its force constants by perturbation theory, at 500 eV and Γ. They were interpolated to 4×4×4 wavevectors, with the long-ranged forces of the Born charges. A mode's diffusivity sums its couplings to the others by the heat flux, and we gave that sum's delta function a Gaussian's standard deviation of 1.1 meV, which is four spacings of the lower half of the modes. The modes have Bose–Einstein statistics, and the structure is frozen at every temperature. Anharmonicity, the long free paths of sound waves, any electrons' heat and a film's interfaces are left out.", "known_error": "It usually reads low, and it failed its check on films. For about 55 bulk oxide glasses at room temperature, it gave a median 0.8 of the measured value, and 0.65 to 1.1 for eight in ten. About a quarter of those were measured as diffusivities, which we multiplied by our own heat capacities. For 19 oxide and nitride films the median was 0.8 too, but that range was 0.5 to 1.6, and it predicted the changes between one laboratory's films no better than assuming none. In–Zn and In–Ga–Zn oxides read 0.45 to 0.75, and no oxide of Hf or Zr could be checked. Other temperatures are nearly unchecked, and the cold values can be much lower still, as Si₃N₄'s was at 100 K.", "at_300_k_w_per_m_k": 0.938, "along_x_y_and_z_at_300_k_w_per_m_k": [0.93, 0.93, 0.954], "by_temperature_w_per_m_k": {"100 K": 0.459, "150 K": 0.651, "200 K": 0.784, "250 K": 0.875, "300 K": 0.938, "400 K": 1.01, "500 K": 1.05, "600 K": 1.08}}, "dielectric_response": {"method": "Perturbation theory in r²SCAN+rVV10 by our DFT code, on a shifted 2×2×2 mesh, with the ions' part from the harmonic modes at Γ. One soft mode can dominate that part in a cell.", "known_error": "These weren't themselves checked against measurements. In 356 oxide cells both constants were a median 2% above those of a method in VASP, whose static constant erred by about 25% against measured oxides. That one was 1.6 to 1.8 times too high for five of nine films with much La or Zr, and only 0.4 to 0.6 of the four highest measured constants, those of Nb₂O₅, SrTa₂O₆, LaLuO₃ and a bismuth borate.", "electronic_dielectric_constant": 4.4, "static_dielectric_constant": 24.3, "mean_born_charges_e": {"O": -2.53, "Ta": 5.94, "Y": 3.94, "Zr": 5.04}}, "notes_on_the_results": {"remarks": ["2 of the 6 melts showed Bragg peaks at first, and ended amorphous only when cooled again, faster."]}, "run_times": ["r²SCAN+rVV10 relaxation, perturbation theory with a field and Allen–Feldman sums in our DFT code (101 atoms): 552 s on 16 vCPUs (AMD EPYC)."]}